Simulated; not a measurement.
{"series": "adsorption of a growth species, as the crystal changes (reaction: Sb₂(g) → Sb₂*; face: (111)A-2×2; cover: none)", "what_changes": "the crystal", "about": "These values are gathered from the members' own records, and the series may have further members that aren't given here. A pair of members is compared in the methods that have both. The methods disagree on it if two put it in opposite orders, each by more than any stated margin, and it's otherwise too close to tell if one is within that margin. Signs are counted likewise. A percentage is null where the mean size is within the margin. Agreement between methods doesn't show that they're right.", "quantities": [{"quantity": "the adsorption energy, in eV", "methods_and_checks": ["Plane-wave PAW DFT on slabs in the DFT code, with no zero-point terms. A learned potential proposed the structures, r²SCAN+rVV10 converged them, and any other method is a single point on those. This sort of step hasn't been checked against measurements. Where 17 of our saddles' energies from the gas were set against experiments, mostly for small molecules on silicon and metals, r²SCAN+rVV10 was off by 0.38 eV on average (70% of their mean size), and too low in 16. On the same structures the error was 0.30 eV (55%) in rev-vdW-DF2, 0.28 eV (51%) in RPBE. RPBE has no dispersion term, so can put a state that dispersion binds, as it does a large adsorbed molecule, far too high. The methods' agreement is therefore also counted without it."], "members": [{"member": "GaAs", "r²SCAN+rVV10": -1.65, "HSE06-D3(BJ)": -2.13, "rev-vdW-DF2": -1.35, "RPBE": -0.64, "ωB97M-V": -1.33}, {"member": "InP", "r²SCAN+rVV10": -2.19, "HSE06-D3(BJ)": -2.65, "rev-vdW-DF2": -1.89, "RPBE": -1.22, "ωB97M-V": -1.91}], "agreement": {"margin": 0.03, "all methods but RPBE": {"on_each_member's_sign": {"agree": 2, "disagree": 0}, "on_each_pair's_order": {"agree": 1, "disagree": 0}}, "all methods": {"on_each_member's_sign": {"agree": 2, "disagree": 0}, "on_each_pair's_order": {"agree": 1, "disagree": 0}}, "HSE06-D3(BJ) against r²SCAN+rVV10": {"on_each_member's_sign": {"agree": 2, "disagree": 0}, "on_each_pair's_order": {"agree": 1, "disagree": 0}, "mean_difference": -0.47, "mean_absolute_difference_as_percent_of_the_mean_size": 24.5, "mean_absolute_difference_in_changes_between_members_as_percent_of_their_mean_size": 3.7}, "rev-vdW-DF2 against r²SCAN+rVV10": {"on_each_member's_sign": {"agree": 2, "disagree": 0}, "on_each_pair's_order": {"agree": 1, "disagree": 0}, "mean_difference": 0.3, "mean_absolute_difference_as_percent_of_the_mean_size": 15.6, "mean_absolute_difference_in_changes_between_members_as_percent_of_their_mean_size": 0.0}, "ωB97M-V against r²SCAN+rVV10": {"on_each_member's_sign": {"agree": 2, "disagree": 0}, "on_each_pair's_order": {"agree": 1, "disagree": 0}, "mean_difference": 0.3, "mean_absolute_difference_as_percent_of_the_mean_size": 15.6, "mean_absolute_difference_in_changes_between_members_as_percent_of_their_mean_size": 7.4}, "RPBE against r²SCAN+rVV10": {"on_each_member's_sign": {"agree": 2, "disagree": 0}, "on_each_pair's_order": {"agree": 1, "disagree": 0}, "mean_difference": 0.99, "mean_absolute_difference_as_percent_of_the_mean_size": 51.6, "mean_absolute_difference_in_changes_between_members_as_percent_of_their_mean_size": 7.4}}}]}